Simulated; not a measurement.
{"formula": "Li2Ag4P6O18·2H2O", "space_group": "P-1", "property": "effective masses", "method": {"name": "r²SCAN without spin–orbit coupling or phonons, as the bare bands' conductivity masses, averaged over each edge's carriers at 300 K", "program": "The DFT code and BoltzTraP2 26.3.1", "known_error": "We have no test on bands as narrow as its holes', whose masses depend strongly on the functional, and whose real carriers often hop as small polarons, while in our tests the electrons' masses of 12 semiconductors were 8% off HSE06's."}, "notes": ["A carrier's mass is the harmonic mean over directions.", "The distance to the next band is the least at one k-point, among the states within 0.1 eV of the edge.", "A density-of-states mass gives the effective density of states at 300 K, and can lie under the conductivity mass where a band isn't parabolic.", "Values are capped at 50 mₑ. A heavier mass is only rough, and the interpolation's noise can make it far too light.", "Coordinates of k are in the reciprocal axes of the conventional cell.", "The remaining notes are on the crystal's structure and ground state.", "r²SCAN puts Cu's and Ag's filled d levels too high, so such a compound's gap is typically 0.8 to 1.5 eV too narrow, and can close."], "structure": {"cell": {"a": 7.589, "b": 7.609, "c": 8.392, "alpha": 72.93, "beta": 74.2, "gamma": 71.98}, "sites": [["Li", "2i", 0.0926, 0.2932, 0.3337], ["Ag", "2i", 0.3469, 0.5641, 0.402], ["Ag", "2i", 0.4196, 0.302, 0.9847], ["H", "2i", 0.2255, 0.0156, 0.1747], ["H", "2i", 0.3781, -0.0034, 0.2672], ["P", "2i", 0.1001, 0.7135, 0.0936], ["P", "2i", 0.2633, 0.1735, 0.6723], ["P", "2i", 0.2604, 0.7586, 0.7317], ["O", "2i", 0.0969, 0.7901, 0.894], ["O", "2i", 0.1122, 0.1716, 0.8473], ["O", "2i", 0.1201, 0.5054, 0.1455], ["O", "2i", 0.1755, 0.2985, 0.5268], ["O", "2i", 0.17, 0.7295, 0.6075], ["O", "2i", 0.2366, 0.7904, 0.1363], ["O", "2i", 0.2746, 0.0931, 0.2183], ["O", "2i", 0.3171, 0.9563, 0.6601], ["O", "2i", 0.4356, 0.207, 0.6997], ["O", "2i", 0.4305, 0.6128, 0.7867]], "relaxed_in": "r²SCAN", "starting_structure": "a measured one from the Crystallography Open Database"}, "values": {"electron_mass_mₑ": 0.6, "electron_masses_by_direction_mₑ": {"at 18° from [1−1−1]": 0.56, "at 21° from b": 0.58, "at 19° from [1−11]": 0.68}, "electron_density_of_states_mass_mₑ": 0.59, "effective_density_of_conduction_states_at_300_K_per_cm3": 1.1e+19, "conduction_bottom_at": "Γ", "distance_to_the_next_conduction_band_eV": 1.78, "hole_mass_mₑ": 14, "hole_masses_by_direction_mₑ": {"at 16° from c": 6.5, "at 21° from the normal to the ac plane": 16, "normal to the bc plane": "over 50"}, "hole_density_of_states_mass_mₑ": 11, "effective_density_of_valence_states_at_300_K_per_cm3": 9.2e+20, "valence_top_at": "zone-boundary point k = (0.5, 0.5, 0)", "distance_to_the_next_valence_band_eV": 0.14}, "ground_state": {"method": "r²SCAN", "program": "dft", "energy_above_hull_meV_per_atom": 15, "magnetic_order": "none"}, "notes_on_the_results": {"notes": ["Holes, whose edge lies at the zone-boundary point k = (0.5, 0.5, 0): 6.46 mₑ at 16° from c, 15.6 at 21° from the normal to the ac plane and 470 normal to the bc plane, with a harmonic mean of 13.6. Their density-of-states mass, with all bands and valleys, is 11.0 mₑ. At the edge's own wavevector, the next band lies 0.27 eV lower. Among the states within 0.1 eV of the edge, that vertical distance falls to about 0.14 eV."]}, "run_times": {"this_property": ["r²SCAN single point with band energies, 5 runs (36 atoms, 3×3×3 k-mesh): from 21 s (bands at 74 k-points) to 46 s (bands at 320 k-points) on 16 vCPUs (AMD EPYC), summing to 2.5 min.", "BoltzTraP2, band interpolation and Boltzmann transport (36 atoms, 5 bands, 497 irreducible k-points): 6 s on 4 vCPUs (AMD EPYC).", "Together these used 40 vCPU-minutes."]}}